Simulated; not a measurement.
{"formula": "CdSnP2", "space_group": "I-42d", "property": "point defect", "of": {"defect": "Al on Sn's site"}, "method": {"name": "HSE06 supercell at one k-point, with the atoms held where r²SCAN+rVV10 left them after a search in PBEsol, and corrected for its size", "program": "VASP 6.6.1, with our DFT code for the band gap and the permittivities, and pydefect 0.10.1 for the correction", "known_error": "Only two deep acceptors' levels were checked, which were 0.06 and 0.13 eV deeper than measured."}, "notes": ["Charges from +1 to −1 were calculated, in a supercell of 48 atoms whose images lie 11.0 Å apart. There, at one mean-value k-point, away from Γ, VASP relaxed eight defect structures with PBEsol, and then, with r²SCAN+rVV10, the best at each charge that the defect held. A relaxation stops, often at its first step in the second functional, once it is predicted to gain under 4 meV more in the first or 8 meV in the second, and that gain is counted. One that runs out of steps may have up to 50 meV left. The size correction (after Kumagai and Oba) uses a static permittivity of 13.2 to 13.4 by axis.", "VASP then ran HSE06 on three of the defect's structures and on the perfect cell, with the atoms held. Those are the states that were stable in r²SCAN or might become so, and the hybrid hasn't tested any other charge. The valence-band top is the perfect cell's highest level, moved by r²SCAN's step from its k-point to the true top, and the gap of 1.2 eV is HSE06's by our DFT code. These values leave out spin–orbit coupling, which hardly changes the ground state's gap.", "Only the nearest neighbours are listed, so longer bonds may be left out.", "A shallow level's depth isn't the hybrid's own, since the model takes its mass and permittivity from the study in r²SCAN."], "caution": "Some of these results are doubtful; see the notes after them.", "values": {"host_band_gap_eV": 1.2, "stable_charges": [0, -1], "further_charges_may_be_stable": true, "transition_levels": [{"charges": "0/-1", "above_valence_band_eV": 0.03, "below_conduction_band_eV": 1.17, "kind": "shallow acceptor"}]}, "structure": {"cell": {"a": 5.91, "c": 11.553}, "sites": [["Cd", "4a", 0, 0, 0], ["Sn", "4b", 0, 0, 0.5], ["P", "8d", 0.2571, 0.25, 0.125]], "relaxed_in": "r²SCAN+rVV10", "starting_structure": "a calculated one from the Materials Project"}, "ground_state": {"method": "r²SCAN+rVV10", "program": "our DFT code", "energy_above_hull_meV_per_atom": 0, "magnetic_order": "none"}, "notes_on_the_results": {"notes": ["As the Fermi level rises through the gap, the defect's charge goes from 0 to −1. (0/−1) is shallow: no deeper state of its hole was found, and a hydrogen-like model with a calculated band mass of 0.39 free-electron masses binds it by roughly 0.03 eV. No positive state was found to be stable in the gap (though +1 misses by under 0.01 eV).", "Counting from the valence-band top, the study from r²SCAN+rVV10's energies, in the same gap, has (0/−1) shallow, about 0.03 eV from the valence-band top by a hydrogen-like model.", "At a charge of −1, it has 4 P at 2.37 Å, where Sn had 4 P at 2.52 Å.", "In HSE06 some of the charge is in a band at a charge of 0, so that state is left out.", "These further numbers aren't settled. A state at a charge of 0 isn't counted, since some of the charge is in a band. If it is counted, then by HSE06's own states, at +1, 0 and −1, (+1/0) lies 0.00 eV above the valence-band top, and (0/−1) lies 0.02 eV above the valence-band top. The energy of so spread a hole depends on the cell. At its one k-point, the perfect crystal's highest filled level lies 0.25 eV below the valence-band top, and the hole gains up to 0.11 eV by exchange with itself.", "The remaining notes are on the crystal's structure and ground state.", "At its size, the gap in r²SCAN+rVV10 is typically 20 to 40% too narrow, by our tests, and can be under half the real one."]}, "run_times": {"this_property": ["Our DFT code, r²SCAN single point, 2 runs (8 atoms): 8 s (75 k-points) and 13 s (200 k-points) on 4 vCPUs (AMD EPYC).", "Our DFT code, r²SCAN single point with band energies, 3 runs (8 atoms): from 8 s (5×5×5 k-mesh, bands at 4 k-points) to 20 s (147 k-points, bands at 70 k-points) on 4 vCPUs (AMD EPYC), summing to 37 s.", "Our DFT code, HSE06 single point (8 atoms, 75 k-points): 27 s on 16 vCPUs (AMD EPYC).", "Our DFT code, r²SCAN DFPT Γ-point phonons, permittivity and Born charges with their ground state (8 atoms, 147 k-points, 147-point k-mesh for the density and further k-points of its own for the field's response): 46 s on 16 vCPUs (AMD EPYC).", "pydefect, finite-size charge corrections, 9 runs: 2 to 3 s each on 4 vCPUs (AMD EPYC), summing to 20 s.", "Its runs, timed or not, include those on the perfect crystal, and the semilocal search for the defect's structures."]}}